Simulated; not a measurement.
{"formula": "Sc2TaAg", "space_group": "P4/mmm", "property": "orbital make-up of the electronic states", "method": {"name": "r²SCAN, with Löwdin's projections of the states", "program": "our DFT code", "known_error": "In our tests on 61 crystals, our DFT code and VASP agreed within 0.05 eV on a centre and 1 point on a share nine times in ten, but another choice of orbitals often changes a share by 10 to 60% of itself, and typically moves a centre by 0.1 eV, or by 0.3 for an early metal's d and 0.7 for a metal's p."}, "notes": ["Our DFT code projects the states on free atoms' orbitals, made orthogonal by Löwdin's method, and our own script averages over energy, so counts and shares are approximate.", "A shell's centre is the mean energy of the middle 80% of its filled states, over all its element's atoms, and its marks are the means around their 10% and 90% points. Its count includes its share of the bonds, so a formally empty shell has one too.", "Energies are from the Fermi level, and states are counted down to −12 eV, or −17 for Sc 3d and Ta 5d. A shell may have gaps between its marks, so its centre is a mean and needn't be a level. Weight in a distant band can pull a mark far out, and the centre too.", "Densities of states are of both spins, and are converged to about 5%, except beside narrow peaks and in dips. Those at the Fermi level are averaged over about 0.1 eV, so beside a steep edge they take in its tail.", "The rest of the states lies in shells that aren't named, such as most elements' outer s, or in no orbital, as between the atoms. Most metals' empty p shells aren't projected on, so their neighbours' counts and shares take in part of that weight.", "The d shell of Sc is wide enough to take in part of the neighbours' states, so its weight in the filled states and at the Fermi level can be too high.", "These states are calculated without spin–orbit coupling, which would split Ta 5d."], "values": {"filled_shells": {"Sc 3d": {"electrons_per_atom": 1.9, "centre_eV": -1.43, "lower_mark_eV": -4.1, "upper_mark_eV": -0.2}, "Ta 5d": {"electrons_per_atom": 4.1, "centre_eV": -1.48, "lower_mark_eV": -2.8, "upper_mark_eV": -0.4}, "Ag 4d": {"electrons_per_atom": 9.8, "centre_eV": -5.26, "lower_mark_eV": -5.8, "upper_mark_eV": -4.5}}, "states_at_the_fermi_level_per_eV_per_atom": 0.99, "mean_states_per_eV_per_atom_in_ranges_from_the_fermi_level": {"−1.5 to 0 eV": 0.88, "−0.3 to 0 eV": 0.92, "0 to 0.3 eV": 0.91, "0 to 1.5 eV": 1.07}, "shares_at_the_fermi_level_percent": {"Sc 3d": 53, "Ta 5d": 23, "Ag 4d": 1, "the rest": 22}, "states_at_the_fermi_level_per_eV_per_atom_of_its_element": {"Sc 3d": 1.05, "Ta 5d": 0.92, "Ag 4d": 0.048}}, "structure": {"cell": {"a": 3.104, "c": 8.304}, "sites": [["Sc", "2g", 0, 0, 0.2548], ["Ta", "1c", 0.5, 0.5, 0], ["Ag", "1d", 0.5, 0.5, 0.5]], "relaxed_in": "r²SCAN", "starting_structure": "a calculated one from the Alexandria database"}, "ground_state": {"method": "r²SCAN", "program": "our DFT code", "energy_above_hull_meV_per_atom": 114, "magnetic_order": "none"}, "notes_on_the_results": {"notes": ["Within 1.5 eV of the Fermi level the density of states, per eV and atom and averaged over about 0.1 eV, is highest (1.91) at +1.35 eV. Within 1.5 eV of the Fermi level it is lowest (0.69) at +0.35 eV."]}, "run_times": {"this_property": ["Our DFT code, r²SCAN single point with density of states (4 atoms, 605 k-points, 3,528-point k-mesh for the density of states): 60 s on 4 vCPUs (Intel Xeon)."]}}